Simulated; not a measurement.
{"formula": "Cs2LiCeCl6", "space_group": "Fm-3m", "property": "Bader charges", "method": {"name": "r²SCAN+U (U = 1 eV on Ce), with Bader's analysis of the density", "program": "our DFT code", "known_error": "In our tests on over 100 crystals, our DFT code's and VASP's mean charges of an element differed by 0.01 e in the median, and by about 0.3 e at most, in perchlorates, where our DFT code's match a calculation with all the electrons."}, "notes": ["A Bader charge is not an oxidation state: in a salt it's usually smaller, and in an alloy it also counts how the atoms share the space.", "Our own script averages the atoms' charges, and gives any maximum of the density on a bond between two like atoms of a non-metal or metalloid to those atoms.", "The remaining notes are on the crystal's structure and ground state.", "In our tests on UO₂, CeO₂ and CeF₃, the gap in r²SCAN+U was about 1 to 3 eV too narrow (against the measured gaps in Chen and Kaltsoyannis, J. Phys. Chem. C 126, 11426, 2022; Lukens et al., Chemical Science, 2023; and Itoh et al., Journal of Luminescence, 2009).", "r²SCAN+U can choose the wrong magnetic order, or give one to a crystal that really has none."], "caution": "The crystal's structure or ground state is in some doubt; see the notes after the results.", "values": {"mean_charges_e": {"Cs": 0.88, "Li": 0.92, "Ce": 2.07, "Cl": -0.79}, "mean_basin_volumes_Å3": {"Cs": 38.9, "Li": 3.8, "Ce": 19.5, "Cl": 34.0}}, "structure": {"cell": {"a": 10.689}, "sites": [["Cs", "8c", 0.25, 0.25, 0.25], ["Li", "4a", 0, 0, 0], ["Ce", "4b", 0.5, 0.5, 0.5], ["Cl", "24e", 0.2429, 0, 0]], "relaxed_in": "r²SCAN+U (U = 1 eV on Ce)", "starting_structure": "a calculated one from the Open Quantum Materials Database"}, "ground_state": {"method": "r²SCAN+U", "program": "our DFT code", "energy_above_hull_meV_per_atom": 1, "magnetic_order": "ferromagnetic", "kind_of_order_is_decided_in_this_method": false}, "notes_on_the_results": {"notes": ["The remaining notes are on the crystal's structure and ground state.", "The magnetic order is undecided, since the lowest states are too close to rank with confidence. The spins lie 7.6 Å or more apart and hardly couple, so they would be paramagnetic at all but the lowest temperatures."]}, "run_times": {"this_property": ["Our DFT code, r²SCAN+U single point with Bader charges (10 atoms, 128 k-points, spin-polarised): 32 s on 4 vCPUs (Intel Xeon)."]}}